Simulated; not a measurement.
{"formula": "Ni3GaGe3", "space_group": "R-3", "property": "relaxed structure and formation energy", "method": {"name": "r²SCAN", "program": "dft", "known_error": "On alloys and other crystals with few anions or none in our tests, it missed measured formation enthalpies by 0.05 eV per atom and volumes by 1.5% on average. Its competing phases and elements may have used any of our builds. Put on one zero, their energies agreed within 0.13 meV per atom in nine of ten, but about one magnetic run in fifty ended in another state."}, "notes": ["A learned potential took the relaxation's first steps, and DFT finished it. No distortion of lower symmetry was looked for, except any that an order of spins or orbitals brings, so the crystal may be unstable against one.", "The hull is built from a list of measured and predicted phases of these elements, in the same method. Most of those were relaxed by a learned potential and then loosely by DFT, which in a few left the potential's cell as it was.", "In our tests the cohesive energies of 22 transition metals missed by 0.4 eV per atom on average, and a compound carries its elements' errors in proportion.", "The states at the Fermi level are averaged over about 0.1 eV.", "The formation energy is relative to ferromagnetic fcc Ni, α-Ga and diamond Ge.", "Our list of phases has no other structure of this formula, so none was compared."], "structure": {"cell": {"a": 7.067, "c": 14.011}, "sites": [["Ni", "18f", 0.0028, 0.3417, 0.4489], ["Ga", "6c", 0, 0, 0.1676], ["Ge", "18f", 0.0099, 0.3065, 0.6149]], "relaxed_in": "r²SCAN", "before_relaxation": {"source": "a calculated one from the Alexandria database", "space_group": "R-3", "cell": {"a": 7.17, "c": 14.189}, "sites": [["Ni", "18f", 0.0029, 0.3407, 0.4496], ["Ga", "6c", 0, 0, 0.1679], ["Ge", "18f", 0.0113, 0.3039, 0.6153]]}}, "values": {"formation_energy_eV_per_atom": -0.167, "energy_above_hull_meV_per_atom": 110, "cohesive_energy_eV_per_atom": 4.23, "band_gap_eV": 0.0, "states_at_fermi_level_per_eV_per_atom": 0.24, "unenhanced_sommerfeld_coefficient_mJ_per_K2_per_mol_of_atoms": 0.56, "density_g_per_cm3": 7.62, "volume_Å3_per_atom": 14.43, "magnetic_order": "none", "dimensions_of_bonding": 3, "is_polar": false, "nearest_neighbours_Å": {"Ni–Ge": 2.34, "Ni–Ga": 2.42}, "neighbours": {"Ni": "5 Ge at 2.34 to 2.69 Å, 2 Ga at 2.42 and 2.46 Å and 3 Ni (1 at 2.67 and 2 at 2.80 Å)", "Ga": "6 Ni (3 at 2.42 and 3 at 2.46 Å) and 6 Ge (3 at 2.92 and 3 at 2.99 Å)", "Ge": "5 Ni at 2.34 to 2.69 Å, 3 Ge (1 at 2.70 and 2 at 2.83 Å) and 2 Ga at 2.92 and 2.99 Å"}, "lowest_mixture_of_other_formulas": [{"formula": "NiGe", "space_group": "Pnma", "share_of_atoms": 0.667, "formation_energy_eV_per_atom": -0.263, "structure_is_from": "the Materials Project"}, {"formula": "Ni2Ga3", "space_group": "P-3m1", "share_of_atoms": 0.238, "formation_energy_eV_per_atom": -0.426, "structure_is_from": "the Materials Project"}, {"formula": "Ge", "share_of_atoms": 0.095}], "energy_above_that_mixture_meV_per_atom": 110}, "notes_on_the_results": {"notes": ["No lower state came from starting with parallel spins.", "Its electrons could fill whole bands, but these overlap the next by at least 1.23 eV."]}, "run_times": {"relaxation_and_ground_state": ["The learned potential PET-OMat, first guess at the structure, which DFT may not use (14 atoms): 8 s on 4 vCPUs (AMD EPYC).", "r²SCAN single point, 2 runs (14 atoms): 16 s (50 k-points, spin-polarised) and 29 s (162 k-points, light settings) on 4 vCPUs (Intel Xeon).", "r²SCAN single point, 3 runs (14 atoms): from 14 s (162 k-points, spin-polarised, light settings) to 17 s (484 k-points) on 16 vCPUs (Intel Xeon), summing to 45 s.", "r²SCAN relaxation (14 atoms, 6×6×6 k-mesh, 6 steps): 19 s on 16 vCPUs (Intel Xeon).", "r²SCAN single point with band energies (14 atoms, 7×7×7 k-mesh, bands at 246 k-points): 27 s on 16 vCPUs (Intel Xeon).", "Together these used 28 vCPU-minutes."]}}